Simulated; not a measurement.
{"formula": "ReB4", "space_group": "P6_3/mmc", "property": "relaxed structure and ground state", "method": {"name": "r²SCAN", "program": "VASP 6.6.1", "in_general": "The crystal is relaxed with density functional theory in VASP, a plane-wave PAW code, using r²SCAN, a meta-GGA functional, with spin. DFT starts from a learned potential's guess (PET-MAD or PET-OMat) where that lies near the starting structure, and from the starting structure too where the guess goes far. A few collinear magnetic orders are tried wherever a moment survives, and the relaxation keeps the starting symmetry unless such an order lowers it. All this is at 0 K, for perfectly ordered crystals, without zero-point energy, spin–orbit coupling, a Hubbard U or long-range dispersion forces. VASP gives the energies, forces and stresses, and our own optimiser moves the atoms and the cell, with the stress corrected for the finite cutoff."}, "structure": {"cell": {"a": 2.927, "c": 10.788}, "sites": [["Re", "2c", "1/3", "2/3", 0.25], ["B", "4f", "1/3", "2/3", 0.0419], ["B", "4f", "1/3", "2/3", 0.6154]], "relaxed_in": "r²SCAN", "starting_structure": "a guess, made by putting its elements into the structure of WB4 from the Open Quantum Materials Database", "before_relaxation": {"space_group": "P6_3/mmc", "cell": {"a": 2.951, "c": 10.999}, "sites": [["Re", "2c", "1/3", "2/3", 0.25], ["B", "4f", "1/3", "2/3", 0.0454], ["B", "4f", "1/3", "2/3", 0.6109]]}}, "values": {"volume_Å3_per_atom": 8.0, "density_g_per_cm3": 9.52, "formation_energy_eV_per_atom": -0.203, "cohesive_energy_eV_per_atom": 6.61, "band_gap_eV": 0.0, "magnetic_order": "none"}, "notes_on_the_results": {"notes": ["Relaxed ReB₄: space group P6_3/mmc, 10 atoms in the primitive cell, 8.00 Å³ per atom, 9.52 g/cm³", "Neighbours: Re has 8 B (6 at 2.23 and 2 at 2.25 Å) and 6 Re at 2.93 Å. B1 has 7 B (1 at 1.70, 3 at 1.87 and 3 at 1.92 Å) and 1 Re at 2.25 Å. B2 has 4 B (1 at 1.70 and 3 at 1.87 Å) and 3 Re at 2.23 Å.", "Formation energy: −0.203 eV per atom, from hcp Re (space group P6_3/mmc) and α-rhombohedral B (space group R-3m).", "Magnetism: no moments survive from a start with parallel spins.", "Band gap (r²SCAN): none, so it is a metal. The density of states at the Fermi level, averaged over about 0.1 eV, is 0.19 per eV per atom."]}, "run_times": {"this_calculation": ["The learned potential PET-MAD, first guess at the structure, which DFT may not use (10 atoms): 10 s on 4 vCPUs (AMD EPYC).", "VASP, r²SCAN single point, 2 runs (10 atoms): 41 s (72 k-points, spin-polarised, light settings) and 79 s (784 k-points) on 4 vCPUs (AMD EPYC).", "The learned potential PET-OMat, finite-difference Hessian to precondition DFT's relaxation, 2 runs (10 atoms): 8 s each on 4 vCPUs (AMD EPYC).", "VASP, r²SCAN relaxation (10 atoms, 300 k-points, 3 steps): 1.8 min on 4 vCPUs (AMD EPYC).", "VASP, r²SCAN relaxation (10 atoms, 784 k-points, 2 steps): 2.5 min on 16 vCPUs (Intel Xeon).", "VASP, r²SCAN single point with band energies (10 atoms, 676 k-points, bands at 125 k-points): 1.9 min on 4 vCPUs (AMD EPYC).", "Together these used 65 vCPU-minutes."]}}